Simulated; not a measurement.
{"formula": "K2InMoF6", "space_group": "Pmmn", "property": "phonon spectrum", "method": {"name": "harmonic phonons by finite displacements in r²SCAN+U+rVV10", "program": "Our DFT code for the forces and phonopy 4.13 for the interpolation, with our own scripts for the force constants and sums", "known_error": "In our tests of r²SCAN, 11 of 136 crystals with a measured structure had an imaginary mode, and in 7 crystals whose lowest mode was at 20i to 73i cm⁻¹, VASP's lay within 9 cm⁻¹ of it."}, "notes": ["The force constants are from frozen waves at 8 distinct wavevectors, on a superlattice that is at least 12 Å across.", "The LO–TO splitting is from Born charges and ε∞ found by perturbation theory in our DFT code with PBEsol+U, on the crystal as relaxed in PBEsol+U, with a U of 4.38 eV on Mo, so the longitudinal modes and the highest frequency are less sure than the rest.", "The optical frequencies at Γ are without the shift of the longitudinal modes.", "The zone's boundary is listed only where a wave doubles the cell.", "The dispersion's lines are in the reciprocal axes of the conventional cell, and run from Γ up to the wave that doubles the primitive cell. A point with * is interpolated, which is least sure for the lowest branches, and can make a real mode imaginary. At ζ = 0 the longitudinal modes have their shift for that direction.", "A negative frequency is an imaginary one.", "Wavevectors q are in the reciprocal axes of the conventional cell.", "The remaining notes are on the crystal's structure and ground state.", "r²SCAN+U+rVV10 can choose the wrong magnetic order, or give one to a crystal that really has none."], "caution": "Some of these results are doubtful; see the notes after them.", "structure": {"origin_choice": 2, "cell": {"a": 6.046, "b": 8.714, "c": 7.333}, "sites": [["K", "4e", 0.25, 0.0317, 0.2015], ["In", "2a", 0.25, 0.25, 0.7158], ["Mo", "2b", 0.25, 0.75, 0.8394], ["F", "4e", 0.25, 0.5132, 0.8474], ["F", "4f", 0.0001, 0.25, 0.3441], ["F", "4f", 0.5076, 0.25, 0.9567]], "relaxed_in": "r²SCAN+U+rVV10 (U = 2.7 eV on Mo)", "starting_structure": "a calculated one from the Alexandria database"}, "values": {"has_imaginary_modes": true, "most_imaginary_frequency_cm-1": -68, "most_imaginary_at": "q = (0, 0, 1/2)", "highest_frequency_cm-1": 543, "optical_frequencies_at_gamma_cm-1": [-67, -52, -46, 12, 22, 46, 53, 54, 57, 69, 71, 73, 84, 90, 91, 98, 102, 109, 113, 114, 114, 117, 125, 133, 137, 141, 155, 169, 169, 172, 173, 178, 179, 181, 184, 192, 201, 205, 210, 214, 216, 227, 237, 239, 244, 410, 410, 416, 433, 442, 444, 458, 473, 474, 474, 528, 534], "highest_longitudinal_frequency_at_gamma_cm-1": 543, "frequencies_at_zone_boundary_cm-1": {"q = (0, 0, 1/2)": [-68, -66, -60, -27, 8, 20, 36, 39, 51, 57, 58, 71, 72, 72, 81, 89, 90, 95, 97, 107, 111, 113, 115, 118, 120, 121, 127, 140, 141, 165, 169, 169, 175, 178, 178, 180, 181, 185, 192, 203, 203, 211, 217, 218, 232, 232, 248, 250, 408, 409, 417, 433, 442, 446, 477, 477, 501, 510, 533, 540], "q = (0, 1/2, 1/2)": [-65, -65, 19, 19, 31, 31, 38, 38, 39, 39, 71, 71, 75, 75, 75, 75, 92, 92, 98, 98, 112, 112, 120, 120, 131, 131, 137, 137, 152, 152, 164, 164, 175, 175, 176, 176, 188, 188, 200, 200, 217, 217, 218, 218, 225, 225, 246, 246, 408, 408, 420, 420, 453, 453, 477, 477, 512, 512, 536, 536], "q = (1/2, 0, 0)": [-58, -58, 35, 35, 37, 37, 41, 41, 50, 50, 70, 70, 77, 77, 83, 83, 90, 90, 102, 102, 111, 111, 119, 119, 128, 128, 139, 139, 147, 147, 160, 160, 162, 162, 180, 180, 190, 190, 192, 192, 206, 206, 225, 225, 226, 226, 246, 246, 413, 413, 437, 437, 437, 437, 457, 457, 524, 524, 526, 526], "q = (0, 1/2, 0)": [-51, -51, -17, -17, 2, 2, 36, 36, 40, 40, 67, 67, 73, 73, 75, 75, 87, 87, 97, 97, 119, 119, 121, 121, 129, 129, 135, 135, 153, 153, 165, 165, 174, 174, 176, 176, 186, 186, 207, 207, 212, 212, 214, 214, 223, 223, 245, 245, 410, 410, 419, 419, 456, 456, 474, 474, 502, 502, 531, 531], "q = (1/2, 0, 1/2)": [-50, -50, -28, -28, 37, 37, 41, 41, 44, 44, 71, 71, 75, 75, 84, 84, 89, 89, 101, 101, 101, 101, 117, 117, 123, 123, 141, 141, 146, 146, 158, 158, 165, 165, 182, 182, 194, 194, 196, 196, 207, 207, 224, 224, 227, 227, 246, 246, 413, 413, 435, 435, 437, 437, 460, 460, 498, 498, 527, 527], "q = (1/2, 1/2, 1/2)": [-39, -39, 31, 31, 39, 39, 55, 55, 59, 59, 60, 60, 74, 74, 79, 79, 95, 95, 97, 97, 103, 103, 106, 106, 121, 121, 137, 137, 155, 155, 163, 163, 164, 164, 178, 178, 196, 196, 202, 202, 210, 210, 220, 220, 231, 231, 236, 236, 414, 414, 419, 419, 447, 447, 475, 475, 500, 500, 526, 526], "q = (1/2, 1/2, 0)": [22, 22, 32, 32, 32, 32, 40, 40, 60, 60, 61, 61, 79, 79, 82, 82, 94, 94, 96, 96, 107, 107, 118, 118, 120, 120, 140, 140, 153, 153, 162, 162, 166, 166, 178, 178, 194, 194, 200, 200, 203, 203, 218, 218, 230, 230, 243, 243, 416, 416, 417, 417, 455, 455, 459, 459, 525, 525, 531, 531]}, "dispersion_cm-1": {"(ζ, 0, 0)": {"ζ = 0": [-67, -46, -38, 0, 0, 0, 12, 22, 46, 53, 54, 57, 69, 71, 73, 84, 90, 91, 98, 102, 109, 114, 115, 117, 125, 133, 137, 141, 144, 155, 169, 172, 173, 178, 178, 179, 181, 184, 192, 201, 205, 210, 214, 216, 227, 237, 239, 244, 410, 416, 433, 433, 442, 444, 458, 473, 474, 528, 534, 536], "ζ = 1/4*": [-65, -41, -12, 8, 19, 25, 28, 40, 47, 58, 61, 68, 70, 74, 75, 77, 89, 92, 96, 107, 110, 114, 115, 119, 125, 132, 137, 146, 149, 151, 155, 164, 164, 172, 178, 181, 185, 190, 197, 202, 202, 205, 216, 223, 226, 234, 242, 245, 410, 416, 433, 434, 440, 442, 458, 460, 501, 526, 531, 534], "ζ = 1/2": [-58, -58, 35, 35, 37, 37, 41, 41, 50, 50, 70, 70, 77, 77, 83, 83, 90, 90, 102, 102, 111, 111, 119, 119, 128, 128, 139, 139, 147, 147, 160, 160, 162, 162, 180, 180, 190, 190, 192, 192, 206, 206, 225, 225, 226, 226, 246, 246, 413, 413, 437, 437, 437, 437, 457, 457, 524, 524, 526, 526]}, "(0, ζ, 0)": {"ζ = 0": [-67, -52, -46, 0, 0, 0, 12, 23, 46, 53, 54, 57, 69, 71, 80, 84, 90, 91, 98, 109, 113, 114, 115, 117, 125, 133, 137, 139, 141, 155, 169, 172, 173, 178, 178, 179, 184, 186, 192, 201, 205, 210, 214, 216, 232, 237, 239, 244, 410, 410, 416, 442, 444, 458, 473, 474, 474, 516, 528, 534], "ζ = 1/4*": [-58, -49, -48, -16, 12, 19, 26, 33, 44, 47, 57, 62, 72, 73, 79, 82, 83, 92, 98, 106, 115, 115, 117, 117, 127, 133, 135, 136, 145, 157, 164, 173, 174, 174, 177, 178, 184, 188, 195, 203, 209, 209, 216, 217, 228, 229, 242, 245, 410, 410, 416, 428, 452, 457, 474, 474, 484, 513, 528, 533], "ζ = 1/2": [-51, -51, -17, -17, 2, 2, 36, 36, 40, 40, 67, 67, 73, 73, 75, 75, 87, 87, 97, 97, 119, 119, 121, 121, 129, 129, 135, 135, 153, 153, 165, 165, 174, 174, 176, 176, 186, 186, 207, 207, 212, 212, 214, 214, 223, 223, 245, 245, 410, 410, 419, 419, 456, 456, 474, 474, 502, 502, 531, 531]}, "(0, 0, ζ)": {"ζ = 0": [-67, -52, -46, 0, 0, 0, 12, 22, 46, 53, 54, 57, 69, 71, 73, 84, 90, 98, 102, 104, 109, 113, 114, 117, 125, 131, 133, 137, 141, 165, 169, 169, 173, 178, 178, 179, 181, 184, 192, 201, 205, 210, 215, 216, 227, 237, 244, 246, 410, 410, 416, 433, 442, 458, 473, 474, 474, 509, 534, 543], "ζ = 1/4*": [-67, -60, -54, -22, 13, 15, 26, 32, 48, 55, 56, 66, 71, 73, 75, 87, 90, 97, 101, 103, 110, 113, 116, 116, 125, 125, 129, 139, 141, 165, 169, 169, 174, 177, 178, 181, 181, 184, 192, 202, 206, 208, 216, 217, 228, 235, 246, 248, 409, 409, 416, 433, 442, 450, 475, 476, 488, 510, 533, 543], "ζ = 1/2": [-68, -66, -60, -27, 8, 20, 36, 39, 51, 57, 58, 71, 72, 72, 81, 89, 90, 95, 97, 107, 111, 113, 115, 118, 120, 121, 127, 140, 141, 165, 169, 169, 175, 178, 178, 180, 181, 185, 192, 203, 203, 211, 217, 218, 232, 232, 248, 250, 408, 409, 417, 433, 442, 446, 477, 477, 501, 510, 533, 540]}}, "density_of_states": {"bin_width_cm-1": 40, "percent_of_modes": [7, 13, 15, 11, 15, 11, 3, 0, 0, 0, 7, 6, 3, 4], "percent_imaginary": 5.2}, "mean_frequency_cm-1": null, "zero_point_energy_meV_per_atom": null, "vibrational_entropy_J_per_K_mol_atoms": null, "isochoric_heat_capacity_J_per_K_mol_atoms": null}, "ground_state": {"method": "r²SCAN+U+rVV10", "program": "our DFT code", "energy_above_hull_meV_per_atom": 99, "magnetic_order": "ferromagnetic", "kind_of_order_is_decided_in_this_method": false}, "notes_on_the_results": {"notes": ["There are imaginary modes at 7 of the 8 wavevectors that were calculated. The lowest calculated mode is 68i cm⁻¹ at q = (0, 0, 1/2). It has 95% of its kinetic energy on F. F moves furthest. So the crystal would distort at 0 K, unless zero-point motion prevents it. Heat can make such a structure stable, which harmonic phonons can't show.", "The sums over the modes don't count as values, since they need every mode to be real. With every imaginary mode, which is 5.2% of all, taken as a real one of the same size, the sums over the zone give a mean frequency of 194 cm⁻¹, a zero-point energy of 36.1 meV per atom, and at 298 K an entropy of 36.1 and a heat capacity of 22.5 J/(K·mol of atoms). The lowest gap in the spectrum runs from 250 to 408 cm⁻¹.", "The forces are those of its calculated ferromagnetic order at 0 K.", "The remaining notes are on the crystal's structure and ground state.", "The lowest calculated mixture of competing phases rests on the fitted energy of Mo, with which that metal's compounds are usually off by 0.1 eV for each of its atoms, and seldom by over 0.3. Alloys and other metal-rich compounds of Mo are left out in r²SCAN+U+rVV10, and one of them might lower the mixture.", "The magnetic order is undecided, since the lowest states are too close to rank with confidence.", "The gap depends on the order: in r²SCAN+U+rVV10 and on the same k-points, another state, with opposed spins and no net moment, has a gap that is 0.05 eV wider.", "The gap in r²SCAN+U+rVV10 may be too narrow, but a U on Mo or W can also open a gap in a crystal that is really a metal."]}, "run_times": {"this_property": ["Our DFT code, r²SCAN+U+rVV10 single point, 83 runs (spin-polarised): from 19 s (20 atoms, 64 k-points) to 2.7 min (40 atoms, 32 k-points) on 16 vCPUs, summing to 97 min.", "Our DFT code, PBEsol+U single point (20 atoms, 24 k-points, spin-polarised): 24 s on 4 vCPUs (Intel Xeon).", "Our DFT code, PBEsol+U relaxation, 2 runs (20 atoms, spin-polarised): 16 s (96 k-points, 2 steps) and 17 s (24 k-points, 8 steps) on 16 vCPUs (Intel Xeon).", "Our DFT code, PBEsol+U single point with band energies, 3 runs (20 atoms, 96 k-points, spin-polarised): from 21 s (bands at 13 k-points) to 26 s (bands at 21 k-points) on 16 vCPUs (Intel Xeon), summing to 71 s.", "Our DFT code, PBEsol+U DFPT permittivity and Born charges with their ground state (20 atoms, 24 k-points, further k-points of its own for the field's response, spin-polarised): 54 s on 16 vCPUs (Intel Xeon).", "phonopy, phonon spectrum and thermal properties from given force constants (20 atoms): 5 s on 4 vCPUs (AMD EPYC).", "phonopy, phonon density of states from given force constants (20 atoms): 3 s on 4 vCPUs (AMD EPYC).", "phonopy, phonon dispersion from given force constants (20 atoms): 2 s on 4 vCPUs (AMD EPYC).", "Together these used 27 vCPU-hours."]}}